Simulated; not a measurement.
{"formula": "SrAg2GeSeS3", "space_group": "P1", "property": "Seebeck coefficient against doping and temperature", "of": {"carriers": "electrons"}, "method": {"name": "Boltzmann equation at a constant relaxation time, on r²SCAN's bands with spin–orbit coupling", "program": "The DFT code and BoltzTraP2 26.3.1", "known_error": "In our tests on 18 doped crystals with gaps under 1 eV in r²SCAN, it missed 76 measured coefficients by 24 μV/K in the median, and nine in ten by under 100."}, "notes": ["BoltzTraP2 interpolated the bands from 384 k-points that symmetry leaves distinct, and misses further points near the edges by about 1 meV.", "Each mass is that of one parabolic band with as many electrons and the same conductivity or Seebeck coefficient. Those are of the electrons alone, and count the undoped crystal's own among them.", "The values without an axis are for grains of all orientations side by side. In so low a symmetry the axes are the conductivity's principal ones, which are found anew at each doping and temperature.", "While one sign of carrier conducts, the coefficient depends on how the relaxation time changes with energy, and not on its length. The second set of values has scattering in proportion to the density of states, which in doped crystals missed measurements by more, nearly always falling short, and sometimes had the wrong sign.", "Doping only moves the Fermi level in the static crystal's bands, which is crude at 10²¹ per cm³. Phonon drag and polarons are left out, and whether the crystal can be so doped or so heated isn't calculated.", "The remaining notes are on the crystal's structure and ground state.", "r²SCAN puts Cu's and Ag's filled d levels too high, so such a compound's gap is typically 0.6 to 1.1 eV too narrow, and can close."], "caution": "Some of these results are doubtful; see the notes after them.", "values": {"net_doping_per_cm3": [1e+18, 1e+19, 1e+20, 1e+21], "seebeck_coefficient_microvolt_per_K": {"300 K": [-331, -156, -70, null], "600 K": [-455, -268, -129, -65], "900 K": [-434, -346, -183, -85]}, "seebeck_coefficient_with_scattering_by_density_of_states_microvolt_per_K": {"300 K": [-271, -95, -17, null], "600 K": [-361, -171, -41, 35], "900 K": [-358, -234, -77, 22]}, "seebeck_coefficient_by_axis_microvolt_per_K": {"best conducting": {"300 K": [-331, -154, -66, null], "600 K": [-451, -263, -125, -70], "900 K": [-434, -342, -181, -89]}, "second": {"300 K": [-330, -154, -68, null], "600 K": [-451, -264, -126, -64], "900 K": [-406, -341, -179, -86]}, "third": {"300 K": [-334, -161, -79, null], "600 K": [-469, -283, -140, -55], "900 K": [-475, -361, -192, -78]}}, "conductivity_over_relaxation_time_1e18_per_ohm_m_s": {"300 K": [0.11, 1.0, 7.8, null], "600 K": [0.091, 0.88, 7.3, 42], "900 K": [0.092, 0.74, 6.5, 38]}, "conductivity_over_relaxation_time_by_axis_1e18_per_ohm_m_s": {"best conducting": {"300 K": [0.15, 1.4, 10, null], "600 K": [0.13, 1.2, 9.7, 57], "900 K": [0.12, 1.0, 8.6, 52]}, "second": {"300 K": [0.1, 0.99, 7.3, null], "600 K": [0.087, 0.84, 6.8, 39], "900 K": [0.088, 0.69, 5.9, 35]}, "third": {"300 K": [0.065, 0.63, 5.7, null], "600 K": [0.06, 0.59, 5.4, 31], "900 K": [0.064, 0.53, 4.9, 29]}}, "undoped_seebeck_coefficient_microvolt_per_K": {"600 K": -148, "900 K": -86}, "undoped_seebeck_coefficient_with_scattering_by_density_of_states_microvolt_per_K": {"600 K": -305, "900 K": -138}, "undoped_seebeck_coefficient_by_axis_microvolt_per_K": {"best conducting": {"600 K": -165, "900 K": -92}, "second": {"600 K": -62, "900 K": -12}, "third": {"600 K": -259, "900 K": -197}}, "undoped_conductivity_over_relaxation_time_1e18_per_ohm_m_s": {"600 K": 0.0026, "900 K": 0.05}, "undoped_conductivity_over_relaxation_time_by_axis_1e18_per_ohm_m_s": {"best conducting": {"600 K": 0.0035, "900 K": 0.067}, "second": {"600 K": 0.0027, "900 K": 0.052}, "third": {"600 K": 0.0016, "900 K": 0.031}}, "undoped_carriers_of_each_sign_per_cm3": {"600 K": 1.7e+16, "900 K": 3.7e+17}, "fermi_level_above_the_conduction_band_bottom_eV": {"300 K": [-0.03, 0.05, 0.2, null], "600 K": [-0.13, 0.0, 0.17, 0.48], "900 K": [-0.26, -0.08, 0.13, 0.44]}, "conductivity_mass_in_electron_masses": {"300 K": [0.27, 0.28, 0.36, null], "600 K": [0.31, 0.32, 0.39, 0.67], "900 K": [0.37, 0.38, 0.44, 0.73]}, "seebeck_mass_in_electron_masses": {"300 K": [0.28, 0.3, 0.52, null], "600 K": [0.37, 0.39, 0.53, 1.1], "900 K": [0.48, 0.5, 0.6, 1.0]}, "highest_power_factor_over_relaxation_time_1e10_W_per_m_K2_s": {"300 K": 5.8, "600 K": 18, "900 K": 28}, "doping_at_that_power_factor_per_cm3": {"300 K": 1e+21, "600 K": 1e+21, "900 K": 8e+20}, "seebeck_coefficient_at_that_power_factor_microvolt_per_K": {"300 K": -36, "600 K": -65, "900 K": -91}, "with_a_coefficient_of_at_least_100_microvolt_per_K": {"highest_power_factor_over_relaxation_time_1e10_W_per_m_K2_s": {"300 K": 3.1, "600 K": 13, "900 K": 28}, "doping_at_that_power_factor_per_cm3": {"300 K": 3e+19, "600 K": 2e+20, "900 K": 6e+20}, "seebeck_coefficient_at_that_power_factor_microvolt_per_K": {"300 K": -100, "600 K": -100, "900 K": -101}}, "gap_of_these_bands_eV": 0.72}, "structure": {"cell": {"a": 6.221, "b": 6.255, "c": 6.255, "alpha": 111.7, "beta": 113.12, "gamma": 103.1}, "sites": [["Ag", "1a", 0, 0, 0], ["Ag", "1a", 0.4048, 0.375, -0.0014], ["Sr", "1a", 0.205, 0.6921, 0.4932], ["Ge", "1a", 0.718, 0.2068, 0.5087], ["Se", "1a", 0.354, 0.8391, 0.1128], ["S", "1a", 0.0684, 0.1817, 0.5084], ["S", "1a", 0.6867, 0.5501, 0.4977], ["S", "1a", 0.7314, 0.22, 0.8741]], "relaxed_in": "r²SCAN", "starting_structure": "a calculated one from the Open Quantum Materials Database"}, "ground_state": {"method": "r²SCAN", "program": "dft", "energy_above_hull_meV_per_atom": 5, "magnetic_order": "none"}, "notes_on_the_results": {"notes": ["The undoped crystal's own electrons and holes change the coefficient by 10 μV/K or more up to 10¹⁸ per cm³ at 900 K, and the second set's often at heavier doping and lower temperature too. Those values hang on the gap, and on giving electrons and holes the same relaxation time. r²SCAN usually makes a gap too narrow. HSE06 gives these bands a gap of 1.25 eV.", "The bands have a gap of 0.72 eV, against a gap of 0.72 eV without spin–orbit coupling.", "Within 0.3 eV of their bottom, the conduction bands have minima at Γ (one valley) and at the zone-boundary point k = (0.5, 0.5, −0.5) (one valley, 0.13 eV higher). Here k is in the reciprocal axes of the conventional cell. Valleys with a barrier of under 15 meV between them count as one.", "The undoped values hang on the gap, and the coefficient above all on the assumption that electrons and holes have the same relaxation time. At 600 K they hold only for a perfect crystal, since a real one's defects can outnumber so few carriers. At 300 K the gap is too wide for the sums to give them.", "A null Seebeck coefficient at one doping is where the Fermi level would lie over 0.5 eV beyond the gap, which wasn't calculated.", "The highest power factor is sought among the dopings of 10¹⁷ to 10²¹ per cm³ that give the coefficient the carriers' own sign, and leave the Fermi level within 0.5 eV of the gap. At 300 and 600 K it is still rising at one of those limits. At 300, 600 and 900 K its coefficient is under 100 μV/K in size, so the carriers' own conduction of heat would leave a poor thermoelectric."]}, "run_times": {"this_property": ["r²SCAN+SOC single point with band energies, 3 runs (8 atoms, 5×5×5 k-mesh): from 44 s (bands at 112 k-points) to 54 s (bands at 160 k-points) on 16 vCPUs (AMD EPYC), summing to 2.5 min.", "BoltzTraP2, band interpolation and Boltzmann transport (8 atoms, 6 bands, 384 irreducible k-points): 6 s on 4 vCPUs (Intel Xeon).", "BoltzTraP2, band interpolation and search for valleys (8 atoms, 6 bands, 384 irreducible k-points): 4 s on 4 vCPUs (Intel Xeon).", "Together these used 40 vCPU-minutes."]}}